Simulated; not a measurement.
{"formula": "FeCl2", "space_group": "C2/m", "property": "the electronic and static permittivities, Born charges and optical vibrations at Γ", "method": {"name": "the dielectric response, starting from the crystal as relaxed in r²SCAN+U+rVV10 (U = 2.5 eV on Fe)", "program": "our DFT code", "run_in": "PBEsol+U", "as_run": ["Perturbation theory here doesn't take r²SCAN+U+rVV10 with spin, so the crystal was relaxed again in PBEsol+U, with a U of 3.5 eV on Fe. Its cell is then 6.8% larger, and its gap on the k-mesh is 2.42 eV.", "In PBEsol+U the crystal relaxed again into space group R-3m. So a difference from a value for the ground state's structure may be partly the structure's."], "by_quantity": ["birefringence: PBEsol+U, of the electrons alone, at long wavelengths, on the crystal relaxed again in that, with a U of 3.5 eV on Fe; relaxed again into space group R-3m; in size", "electronic permittivity, static permittivity: PBEsol+U, on the crystal relaxed again in that, with a U of 3.5 eV on Fe; relaxed again into space group R-3m", "refractive index: PBEsol+U, of the electrons alone, at long wavelengths, on the crystal relaxed again in that, with a U of 3.5 eV on Fe; relaxed again into space group R-3m"], "in_general": "Perturbation theory gives the electronic permittivity and Born charges, without dispersion corrections. Where it can't take the ground state's functional, the crystal is relaxed in another. Harmonic vibrations give the ions' part. Against measurements, r²SCAN's electronic permittivity was typically 5% off (HSE06's 2%), at worst 31% high or 66% low, and the top frequency 3%. Across 120 crystals, r²SCAN's static permittivity was typically 4% off below 20, and 21% above. Our DFT code gives the electrons' response and force constants. A repeat uses VASP. Our own scripts take slopes where VASP gives only forces or Berry phases, impose symmetry and sum rules, find the modes, and apply Gonze and Lee's formulas.", "caveats": ["In our tests on other crystals, without a U, PBEsol's electronic permittivity was typically 10% above measurement, and more at narrow gaps."]}, "notes": ["Our DFT code calculated the response to a field and the vibrations at Γ by perturbation theory in PBEsol+U, for the relaxed crystal, in its magnetic order."], "structure": {"cell": {"a": 6.283, "b": 3.543, "c": 6.211, "beta": 110.34}, "sites": [["Fe", "2a", 0, 0, 0], ["Cl", "4i", 0.2529, 0, 0.7629]], "relaxed_in": "r²SCAN+U+rVV10 (U = 2.5 eV on Fe)", "starting_structure": "a calculated one from the Materials Project"}, "values": {"electronic_permittivity": "3.41 (relaxed again into space group R-3m)", "static_permittivity": "6.0 (relaxed again into space group R-3m)", "refractive_index": "1.847 (relaxed again into space group R-3m)", "birefringence": "0.3 (relaxed again into space group R-3m)", "lowest_optical_vibration_at_Γ_in_cm⁻¹": "136 (relaxed again into space group R-3m)", "highest_vibration_at_Γ_without_the_longitudinal_shift_in_cm⁻¹": "267 (relaxed again into space group R-3m)", "highest_vibration_at_Γ_with_the_longitudinal_shift_in_cm⁻¹": 291}, "notes_on_the_results": {"notes": ["Perturbation theory here doesn't take r²SCAN+U+rVV10 with spin, so the crystal was relaxed again in PBEsol+U, with a U of 3.5 eV on Fe. Its cell is then 6.8% larger, and its gap on the k-mesh is 2.42 eV. In our tests on other crystals, without a U, PBEsol's electronic permittivity was typically 10% above measurement, and more at narrow gaps.", "Electronic permittivity ε∞, with the ions held: 3.81 along b, and from 2.73 to 3.70 in the plane of a and c, with a mean of 3.41. Well below the gap and above the vibrations, the mean gives a refractive index of 1.847, and the birefringence is 0.300. Light that passes straight through the layers has indices of 1.924 and 1.951, which differ by 0.027.", "Born charges in e, as means over directions: Fe +2.02 (principal values +1.13, +2.34 and +2.60), Cl −1.01 (principal values −1.30, −1.17 and −0.56).", "Static permittivity, with the ions free and the cell held: 8.00 along b, and from 3.14 to 6.94 in the plane of a and c, with a mean of 6.03. Of the 2.61 that the ions add to the mean, 1.40 comes from the vibration at 192 cm⁻¹ (kinetic energy 56% Fe and 44% Cl) and 1.06 from that at 195 cm⁻¹ (56% Fe and 44% Cl). The polar vibrations' mean frequency, weighted by what each adds and taken over inverse squares, is 196 cm⁻¹.", "Optical vibrations at Γ, without the longitudinal shift, in cm⁻¹: 136, 152, 192*, 195*, 235, 267*. Those marked * are infrared-active. The lowest one's kinetic energy is 100% Cl, and the highest one's 56% Fe and 44% Cl. With the field that a long polar wave brings, the highest frequency in any direction is 291 cm⁻¹.", "In PBEsol+U the crystal relaxed again into space group R-3m. So a difference from a value for the ground state's structure may be partly the structure's."]}, "run_times": {"this_calculation": ["Our DFT code, PBEsol+U single point, 4 runs (6 atoms, spin-polarised): from 2 s (36 k-points, light settings) to 30 s (80 k-points) on 4 vCPUs, summing to 62 s.", "Our DFT code, PBEsol+U search for the lowest filling of the orbitals, 2 runs (6 atoms, 16 k-points, spin-polarised, light settings): 2 to 7 s each on 4 vCPUs.", "Our DFT code, PBEsol+U relaxation, 2 runs (6 atoms, 80 k-points, spin-polarised): 11 s (2 steps) and 2.7 min (19 steps) on 4 vCPUs.", "Our DFT code, PBEsol+U relaxation (6 atoms, 288 k-points, spin-polarised, 2 steps): 10 s on 16 vCPUs (AMD EPYC).", "Our DFT code, PBEsol+U single point with band energies (6 atoms, 288 k-points, bands at 141 k-points, spin-polarised): 8 s on 16 vCPUs (AMD EPYC).", "Our DFT code, PBEsol+U single point with band energies (6 atoms, 288 k-points, bands at 20 k-points, spin-polarised): 32 s on 4 vCPUs (Intel Xeon).", "Our DFT code, PBEsol+U DFPT Γ-point phonons, permittivity and Born charges with their ground state (6 atoms, 120 k-points, 320-point k-mesh for the field's response in a reduced basis, spin-polarised): 3.2 min on 16 vCPUs (AMD EPYC).", "Together these used 74 vCPU-minutes."]}}